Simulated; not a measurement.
{"material": "Sb(0001) on La-ended La₂SiO₅(010) (X1 oxyorthosilicate structure)", "family": "metal films on oxides and halides", "design": {"metal": "Sb(0001)", "substrate": "La2SiO5(010):La"}, "interface": "Sb(0001) on La-ended La₂SiO₅(010) (X1 oxyorthosilicate structure)", "metal_structure": "α-arsenic", "model": "A clean film on a clean face, at 0 K. It is strained to a common cell with at least six of its atoms to a layer, and never to a smaller one or a multiple of that, even where the two lattices match, so it usually meets the face at many different sites. The work of adhesion is the work to part them, or twice the metal's surface energy if that is less. The contact angle follows from it by the Young–Dupré equation.", "method": "r²SCAN+rVV10 with PAW at 450 eV, in the DFT code. The learned potential PET-MAD searched for the face's reconstruction and the film's placing, and DFT relaxed the lowest that it found, with the ceramic's lower half held and the film's outer layers rigid. There is no dipole correction. Each material's crystal and surface energy, and an insulator's band edges, were calculated once beforehand, and aren't among this design's timed runs.", "check_against_measurements": {"summary": "The work of adhesion was compared with published wetting, mostly read at second hand (Harding 1970, Ogino 1973, Li 1992, Gladkikh 2015, and others). Nearly all is of liquid drops, whose works were divided by 0.78, the median ratio of the liquids' measured tensions to the calculated surface energies. On 46 pairs, changes were 0.73 J/m² off, against 0.84 for predicting none, but changes of substrate alone were no better than predicting none, and Fe, Co and Ni on silica came out about 1 J/m² too low. So the least change is supported only for a change of metal. A single contact angle, fitted to all pairs, does better, at 0.60. Pairs that reacted in the laboratory were left out, though some are allowed here, such as Ti on MgO. The angle was not scored, and the height and the barrier are unchecked. Three pairs that were found later, on Y₂O₃ and BaTiO₃, were missed by 0.4 to 0.6 J/m², and leave those figures nearly as they are. Only 16 of the listed crystals were compared, so the rest are unchecked, as are films of Sb, Bi and compounds.", "properties": {"work of adhesion": {"bar": "missed, with an error in a change of 0.73 J/m² where at most 0.45 was allowed, and 73% of signs right where 80% were needed", "least_change_taken_as_resolved": "0.8 J/m²"}}, "failed": {"a work of adhesion's change between two substrates": "an error in a change of 0.68 J/m², against a bar of 0.45 and 0.60 for predicting no change"}}, "warnings": ["This face's ending names its highest atoms, or an ionic crystal's highest cation, which needn't make up its whole outer plane.", "To fit the cell, the film is strained by over 7% in one direction, far more than a thick film would hold. The work to part is that strained film's, while the metal's surface energy, which sets the contact angle and caps the work of adhesion, is the unstrained one."], "caution": "Some of these results are doubtful; see the notes after them.", "work_of_adhesion_J_per_m2": 0.39, "work_to_part_J_per_m2": 0.39, "work_to_part_before_sides_relax_J_per_m2": 0.66, "work_to_part_by_PET_MAD_J_per_m2": 0.25, "given_back_as_sides_relax_J_per_m2": {"film": 0.12, "ceramic": 0.15}, "contact_angle_degrees": 73, "metal_surface_energy_J_per_m2": 0.3, "ceramic_surface_energy_mean_of_both_faces_J_per_m2": 1.41, "first_layer_above_highest_ceramic_atom_angstrom": 2.51, "first_layer_to_nearest_ceramic_atom": {"Sb–La": {"least_angstrom": 3.35, "mean_angstrom": 3.74, "film_atoms": 8, "film_atoms_near_the_least": 5, "near_means_within_angstrom": 0.35}, "Sb–O": {"least_angstrom": 2.03, "mean_angstrom": 3.51, "film_atoms": 8, "film_atoms_near_the_least": 1, "near_means_within_angstrom": 0.35}, "Sb–Si": {"least_angstrom": 5.17, "mean_angstrom": 5.94, "film_atoms": 8, "film_atoms_near_the_least": 3, "near_means_within_angstrom": 0.35}}, "in_the_top_angstrom_of_a_cell_of_the_bare_face": "2 La and 4 O", "area_angstrom2": 123.8, "film_principal_strains": [0.0295, -0.0731], "angle_as_laid_between_film_shortest_in_plane_bond_and_face_shortest_repeat_degrees": 31.1, "k_mesh": [4, 2, 1], "electron_barrier_with_HSE06_edges_eV": 2.96, "ceramic_HSE06_gap_on_its_mesh_eV": 6.28, "barrier_range_over_the_middle_atoms_eV": 0.86, "barrier_definition": "The bulk's HSE06 conduction edge, lined up on the electrostatic potential at the slab's middle atoms, less the slab's r²SCAN+rVV10 Fermi level. The range is the span of those atoms' line-ups. That span is between single sites of a thin, relaxed slab, and isn't the mean's error. In 173 test designs the innermost atoms alone moved the mean by at most about 0.25 eV.", "bulk_HSE06_and_r2SCAN_edges_seconds_on_16_CPUs": 377, "crystals": ["La₂SiO₅ is indexed in P21/c, with a = 9.288 Å, b = 7.463 Å, c = 7.031 Å, β = 108.5°, as DFT relaxed it. It started from the Materials Project's entry mp-5152, which PET-MAD relaxed first.", "Sb is indexed in R-3m, with a = 4.328 Å, c = 11.344 Å, as DFT relaxed it. It started from the Crystallography Open Database's entry 9009655, which PET-MAD relaxed first."], "structure_relaxed_by_PET_MAD": {"cell_angstrom": [[7.031, 0.0, 0.0], [-1.126, 17.612, 0.0], [0.0, 0.0, 37.636]], "elements": ["La", "La", "O", "O", "O", "O", "La", "La", "O", "O", "O", "O", "La", "La", "O", "O", "O", "O", "La", "La", "Si", "Si", "O", "O", "O", "O", "O", "O", "O", "O", "Si", "Si", "La", "La", "O", "O", "O", "O", "La", "La", "O", "O", "O", "O", "La", "La", "O", "O", "O", "O", "La", "La", "Si", "Si", "O", "O", "O", "O", "O", "O", "O", "O", "Si", "Si", "La", "La", "O", "O", "O", "O", "La", "La", "O", "O", "O", "O", "La", "La", "O", "O", "O", "O", "La", "La", "Si", "Si", "O", "O", "O", "O", "O", "O", "O", "O", "Si", "Si", "La", "La", "O", "O", "O", "O", "La", "La", "O", "O", "O", "O", "La", "La", "O", "O", "O", "O", "La", "La", "Si", "Si", "O", "O", "O", "O", "O", "O", "O", "O", "Si", "Si", "Sb", "Sb", "Sb", "Sb", "Sb", "Sb", "Sb", "Sb", "Sb", "Sb", "Sb", "Sb", "Sb", "Sb", "Sb", "Sb", "Sb", "Sb", "Sb", "Sb", "Sb", "Sb", "Sb", "Sb", "Sb", "Sb", "Sb", "Sb", "Sb", "Sb", "Sb", "Sb", "Sb", "Sb", "Sb", "Sb", "Sb", "Sb", "Sb", "Sb", "Sb", "Sb", "Sb", "Sb", "Sb", "Sb", "Sb", "Sb"], "positions_angstrom": [[6.121, 13.474, 19.836], [3.213, 4.833, 19.845], [1.402, 14.287, 19.726], [5.414, 5.579, 19.596], [4.258, 12.221, 19.661], [1.004, 3.728, 20.181], [1.224, 16.442, 19.553], [5.314, 7.784, 19.556], [0.063, 9.322, 18.764], [4.091, 0.528, 18.766], [3.094, 7.186, 19.764], [-1.006, 15.948, 19.74], [4.831, 16.446, 17.891], [1.877, 7.675, 17.878], [0.363, 12.017, 18.163], [4.416, 3.229, 18.203], [5.075, 14.15, 17.822], [2.038, 5.295, 17.916], [2.806, 13.033, 18.283], [-0.252, 4.341, 18.24], [0.313, 10.473, 17.658], [4.368, 1.674, 17.676], [2.621, 15.583, 17.493], [-0.298, 6.821, 17.491], [0.253, 16.61, 17.236], [4.344, 7.799, 17.258], [1.718, 10.058, 16.889], [5.766, 1.28, 16.888], [6.212, 10.478, 16.447], [3.231, 1.731, 16.461], [1.441, 15.809, 16.388], [5.522, 6.992, 16.404], [5.998, 12.976, 16.102], [3.02, 4.171, 16.106], [3.746, 12.124, 16.029], [0.757, 3.352, 16.092], [1.028, 14.316, 15.889], [5.153, 5.445, 16.034], [3.949, 9.787, 15.751], [0.985, 0.965, 15.757], [5.18, 16.804, 15.102], [2.219, 7.961, 15.134], [1.782, 16.758, 15.122], [5.824, 7.875, 15.09], [0.42, 9.771, 14.355], [4.496, 0.962, 14.38], [4.809, 14.256, 14.258], [1.851, 5.435, 14.266], [0.262, 12.12, 14.181], [4.328, 3.347, 14.212], [2.483, 13.119, 14.292], [6.555, 4.305, 14.286], [4.991, 15.822, 13.834], [2.035, 7.006, 13.845], [2.626, 10.588, 13.764], [6.703, 1.807, 13.768], [5.099, 9.979, 13.52], [2.142, 1.182, 13.526], [3.747, 16.384, 12.932], [0.797, 7.57, 12.938], [-0.801, 15.796, 12.756], [3.279, 6.98, 12.772], [3.848, 10.58, 12.667], [0.895, 1.774, 12.667], [-0.699, 13.325, 12.341], [3.38, 4.519, 12.341], [1.567, 14.212, 12.32], [5.646, 5.406, 12.32], [4.031, 12.16, 12.268], [1.079, 3.354, 12.268], [1.403, 16.638, 12.122], [5.482, 7.832, 12.122], [-0.038, 9.695, 11.376], [4.041, 0.889, 11.376], [3.566, 9.663, 11.379], [0.614, 0.857, 11.379], [4.924, 16.457, 10.564], [1.971, 7.651, 10.564], [0.673, 12.131, 10.448], [4.752, 3.325, 10.448], [5.1, 14.088, 10.501], [2.148, 5.282, 10.501], [2.81, 13.415, 10.467], [-0.143, 4.609, 10.467], [0.323, 10.572, 10.079], [4.402, 1.766, 10.079], [2.702, 15.889, 9.864], [-0.251, 7.083, 9.864], [0.261, 16.396, 10.015], [4.339, 7.59, 10.015], [1.501, 9.789, 9.232], [5.58, 0.983, 9.232], [6.16, 10.721, 8.947], [3.207, 1.915, 8.947], [1.354, 15.91, 8.93], [5.432, 7.104, 8.93], [6.147, 13.187, 8.369], [3.194, 4.381, 8.369], [3.709, 12.384, 8.479], [0.756, 3.578, 8.479], [1.309, 14.39, 8.367], [5.388, 5.584, 8.367], [3.894, 10.088, 8.968], [0.941, 1.282, 8.968], [5.524, 15.648, 8.183], [2.572, 6.842, 8.183], [1.241, 17.03, 7.728], [5.32, 8.224, 7.728], [0.509, 9.664, 6.802], [4.588, 0.858, 6.802], [5.055, 13.892, 6.354], [2.102, 5.086, 6.354], [0.898, 11.998, 6.811], [4.977, 3.192, 6.811], [2.644, 13.29, 6.644], [6.723, 4.484, 6.644], [5.242, 15.512, 6.583], [2.289, 6.706, 6.583], [3.21, 9.609, 6.786], [0.258, 0.803, 6.786], [5.569, 9.374, 5.5], [2.617, 0.568, 5.5], [3.898, 16.265, 6.141], [0.946, 7.459, 6.141], [-0.388, 16.039, 5.8], [3.69, 7.233, 5.8], [4.414, 8.622, 6.276], [0.335, 17.428, 6.276], [7.63, 11.62, 22.719], [11.369, 9.35, 22.728], [7.409, 15.942, 22.936], [11.032, 13.772, 22.753], [7.095, 20.386, 22.0], [10.643, 18.013, 22.736], [6.687, 24.774, 22.542], [10.493, 22.588, 22.88], [12.278, 11.591, 24.288], [8.883, 9.332, 24.123], [11.974, 15.961, 24.351], [8.664, 13.737, 24.358], [11.931, 20.292, 23.968], [8.377, 18.151, 24.418], [11.468, 24.851, 24.358], [7.866, 22.438, 23.974], [9.752, 11.742, 26.845], [6.377, 9.54, 26.845], [9.471, 16.145, 26.845], [6.096, 13.944, 26.845], [9.189, 20.548, 26.845], [5.814, 18.346, 26.845], [8.908, 24.951, 26.845], [5.533, 22.75, 26.845], [7.408, 11.742, 28.355], [11.065, 9.54, 28.355], [7.127, 16.145, 28.355], [10.783, 13.944, 28.355], [6.845, 20.548, 28.355], [10.502, 18.346, 28.355], [6.564, 24.951, 28.355], [10.22, 22.75, 28.355], [12.096, 11.742, 30.626], [8.721, 9.54, 30.626], [11.814, 16.145, 30.626], [8.439, 13.944, 30.626], [11.533, 20.548, 30.626], [8.158, 18.346, 30.626], [11.251, 24.951, 30.626], [7.876, 22.75, 30.626], [9.752, 11.742, 32.136], [6.377, 9.54, 32.136], [9.471, 16.145, 32.136], [6.096, 13.944, 32.136], [9.189, 20.548, 32.136], [5.814, 18.346, 32.136], [8.908, 24.951, 32.136], [5.533, 22.75, 32.136]]}, "structure_relaxed_by_DFT": {"cell_angstrom": [[7.031, 0.0, 0.0], [-1.126, 17.612, 0.0], [0.0, 0.0, 37.636]], "elements": ["La", "La", "O", "O", "O", "O", "La", "La", "O", "O", "O", "O", "La", "La", "O", "O", "O", "O", "La", "La", "Si", "Si", "O", "O", "O", "O", "O", "O", "O", "O", "Si", "Si", "La", "La", "O", "O", "O", "O", "La", "La", "O", "O", "O", "O", "La", "La", "O", "O", "O", "O", "La", "La", "Si", "Si", "O", "O", "O", "O", "O", "O", "O", "O", "Si", "Si", "La", "La", "O", "O", "O", "O", "La", "La", "O", "O", "O", "O", "La", "La", "O", "O", "O", "O", "La", "La", "Si", "Si", "O", "O", "O", "O", "O", "O", "O", "O", "Si", "Si", "La", "La", "O", "O", "O", "O", "La", "La", "O", "O", "O", "O", "La", "La", "O", "O", "O", "O", "La", "La", "Si", "Si", "O", "O", "O", "O", "O", "O", "O", "O", "Si", "Si", "Sb", "Sb", "Sb", "Sb", "Sb", "Sb", "Sb", "Sb", "Sb", "Sb", "Sb", "Sb", "Sb", "Sb", "Sb", "Sb", "Sb", "Sb", "Sb", "Sb", "Sb", "Sb", "Sb", "Sb", "Sb", "Sb", "Sb", "Sb", "Sb", "Sb", "Sb", "Sb", "Sb", "Sb", "Sb", "Sb", "Sb", "Sb", "Sb", "Sb", "Sb", "Sb", "Sb", "Sb", "Sb", "Sb", "Sb", "Sb"], "positions_angstrom": [[6.134, 13.494, 19.815], [3.258, 4.879, 19.806], [1.411, 14.299, 19.737], [5.455, 5.62, 19.594], [4.259, 12.246, 19.659], [1.024, 3.741, 20.136], [1.232, 16.455, 19.553], [5.342, 7.819, 19.52], [0.097, 9.339, 18.764], [4.107, 0.538, 18.777], [3.124, 7.212, 19.733], [-0.991, 15.967, 19.734], [4.821, 16.462, 17.881], [1.888, 7.694, 17.841], [0.378, 12.032, 18.145], [4.438, 3.242, 18.21], [5.069, 14.162, 17.822], [2.048, 5.314, 17.896], [2.805, 13.048, 18.261], [-0.24, 4.379, 18.179], [0.338, 10.481, 17.645], [4.389, 1.682, 17.683], [2.615, 15.595, 17.495], [-0.288, 6.844, 17.454], [0.25, 16.628, 17.228], [4.356, 7.821, 17.228], [1.746, 10.067, 16.883], [5.793, 1.285, 16.905], [6.231, 10.47, 16.438], [3.249, 1.732, 16.47], [1.439, 15.818, 16.381], [5.528, 7.006, 16.368], [6.004, 12.97, 16.099], [3.032, 4.162, 16.097], [3.751, 12.123, 16.029], [0.763, 3.356, 16.094], [1.042, 14.311, 15.902], [5.166, 5.444, 16.033], [3.958, 9.79, 15.726], [0.992, 0.964, 15.745], [5.155, 16.8, 15.124], [2.202, 7.96, 15.144], [1.769, 16.763, 15.108], [5.815, 7.872, 15.041], [0.428, 9.772, 14.339], [4.502, 0.96, 14.377], [4.801, 14.249, 14.266], [1.845, 5.428, 14.272], [0.261, 12.131, 14.175], [4.33, 3.356, 14.203], [2.49, 13.118, 14.28], [6.563, 4.304, 14.266], [4.986, 15.82, 13.843], [2.033, 7.002, 13.848], [2.627, 10.592, 13.765], [6.705, 1.808, 13.772], [5.102, 9.979, 13.514], [2.144, 1.178, 13.525], [3.746, 16.386, 12.935], [0.803, 7.571, 12.931], [-0.797, 15.797, 12.774], [3.286, 6.977, 12.786], [3.848, 10.58, 12.667], [0.895, 1.774, 12.667], [-0.699, 13.325, 12.341], [3.38, 4.519, 12.341], [1.567, 14.212, 12.32], [5.646, 5.406, 12.32], [4.031, 12.16, 12.268], [1.079, 3.354, 12.268], [1.403, 16.638, 12.122], [5.482, 7.832, 12.122], [-0.038, 9.695, 11.376], [4.041, 0.889, 11.376], [3.566, 9.663, 11.379], [0.614, 0.857, 11.379], [4.924, 16.457, 10.564], [1.971, 7.651, 10.564], [0.673, 12.131, 10.448], [4.752, 3.325, 10.448], [5.1, 14.088, 10.501], [2.148, 5.282, 10.501], [2.81, 13.415, 10.467], [-0.143, 4.609, 10.467], [0.323, 10.572, 10.079], [4.402, 1.766, 10.079], [2.702, 15.889, 9.864], [-0.251, 7.083, 9.864], [0.261, 16.396, 10.015], [4.339, 7.59, 10.015], [1.501, 9.789, 9.232], [5.58, 0.983, 9.232], [6.16, 10.721, 8.947], [3.207, 1.915, 8.947], [1.354, 15.91, 8.93], [5.432, 7.104, 8.93], [6.147, 13.187, 8.369], [3.194, 4.381, 8.369], [3.709, 12.384, 8.479], [0.756, 3.578, 8.479], [1.309, 14.39, 8.367], [5.388, 5.584, 8.367], [3.894, 10.088, 8.968], [0.941, 1.282, 8.968], [5.524, 15.648, 8.183], [2.572, 6.842, 8.183], [1.241, 17.03, 7.728], [5.32, 8.224, 7.728], [0.509, 9.664, 6.802], [4.588, 0.858, 6.802], [5.055, 13.892, 6.354], [2.102, 5.086, 6.354], [0.898, 11.998, 6.811], [4.977, 3.192, 6.811], [2.644, 13.29, 6.644], [6.723, 4.484, 6.644], [5.242, 15.512, 6.583], [2.289, 6.706, 6.583], [3.21, 9.609, 6.786], [0.258, 0.803, 6.786], [5.569, 9.374, 5.5], [2.617, 0.568, 5.5], [3.898, 16.265, 6.141], [0.946, 7.459, 6.141], [-0.388, 16.039, 5.8], [3.69, 7.233, 5.8], [4.414, 8.622, 6.276], [0.335, 17.428, 6.276], [7.663, 11.541, 22.693], [11.364, 9.318, 22.702], [7.402, 15.96, 22.964], [11.023, 13.756, 22.767], [7.068, 20.306, 21.874], [10.647, 17.983, 22.728], [6.718, 24.716, 22.561], [10.516, 22.516, 22.876], [12.304, 11.538, 24.256], [8.904, 9.277, 24.134], [11.976, 15.93, 24.37], [8.652, 13.689, 24.335], [11.954, 20.226, 23.95], [8.351, 18.207, 24.386], [11.469, 24.783, 24.323], [7.872, 22.318, 23.896], [9.761, 11.739, 26.74], [6.386, 9.537, 26.74], [9.48, 16.142, 26.74], [6.105, 13.94, 26.74], [9.198, 20.545, 26.74], [5.823, 18.343, 26.74], [8.917, 24.948, 26.74], [5.542, 22.746, 26.74], [7.418, 11.739, 28.25], [11.074, 9.537, 28.25], [7.136, 16.142, 28.25], [10.792, 13.94, 28.25], [6.854, 20.545, 28.25], [10.511, 18.343, 28.25], [6.573, 24.948, 28.25], [10.229, 22.746, 28.25], [12.105, 11.739, 30.521], [8.73, 9.537, 30.521], [11.824, 16.142, 30.521], [8.449, 13.94, 30.521], [11.542, 20.545, 30.521], [8.167, 18.343, 30.521], [11.26, 24.948, 30.521], [7.886, 22.746, 30.521], [9.761, 11.739, 32.032], [6.386, 9.537, 32.032], [9.48, 16.142, 32.032], [6.105, 13.94, 32.032], [9.198, 20.545, 32.032], [5.823, 18.343, 32.032], [8.917, 24.948, 32.032], [5.542, 22.746, 32.032]]}, "notes_on_the_results": {"warnings": ["The ceramic's top, from which the height is taken, is at its highest O, and 0.36 Å above the bare face's. Of the atoms in its outer 1 Å, 1 of 8 O has risen by 0.38 Å, 1 of 4 La has risen by 0.11 Å and 1 of 8 O has sunk by 0.14 Å. The rest have kept their heights within 0.1 Å."]}, "run_times": ["search of a film's placings with PET-MAD (176 atoms): 132 s on 16 vCPUs (AMD EPYC).", "r²SCAN+rVV10 relaxation of a slab, 5 runs (48 to 176 atoms): 28 to 1,065 s each on 16 vCPUs (AMD EPYC).", "r²SCAN+rVV10 levels of a slab (176 atoms): 270 s on 16 vCPUs (Intel Xeon)."]}